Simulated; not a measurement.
{"formula": "TiRe", "space_group": "Pm-3m", "property": "dilute substitutional solute", "of": {"solute": "Al"}, "method": {"name": "r²SCAN supercell, relaxed in a fixed cell and corrected for its strain", "program": "dft", "known_error": "In pure non-magnetic metals, plain r²SCAN missed 22 measured heats of solution by 0.13 eV on average and up to 0.5, 32 changes of volume by 0.6 Å³ and up to 3.8, with transition metals' the worst, and 18 bindings with a vacancy by 0.07 eV and up to 0.2, and all three heats at saturation were 0.3 to 0.7 eV too high; no compound was checked."}, "notes": ["One atom of Al took the place of one of Re or Ti in a supercell of 54 atoms that repeats every 9.3 Å, and the atoms were relaxed in the fixed cell. Each of two unlike sites was calculated.", "The values leave out spin–orbit coupling.", "The remaining notes are on the crystal's structure and ground state.", "A real form can lie above another if it is made at high pressure or temperature. DFT can also misrank two forms, as r²SCAN puts rutile above anatase, and hcp Co above bcc."], "structure": {"cell": {"a": 3.104}, "sites": [["Ti", "1a", 0, 0, 0], ["Re", "1b", 0.5, 0.5, 0.5]], "relaxed_in": "r²SCAN", "starting_structure": "a measured one from the Crystallography Open Database"}, "values": {"replaces": "Re", "heat_of_solution_from_its_element_eV": -1.01, "chemical_potential_of_the_replaced_atom_for_that_heat_from_its_element_eV": -0.52, "heat_of_solution_at_saturation_eV": -0.04, "change_of_volume_Å3_per_solute_atom": 2.2, "strongest_binding_with_a_neighbouring_vacancy_that_is_not_rare_at_that_chemical_potential_eV": 0.1, "that_vacancy_is_of": "Re"}, "ground_state": {"method": "r²SCAN", "program": "dft", "energy_above_hull_meV_per_atom": 49, "magnetic_order": "none"}, "notes_on_the_results": {"notes": ["Its heat of solution on Re is −1.01 eV, counted from fcc Al (space group Fm-3m), so dissolving it gives off heat. That is for the growth of the host that favours the solute most, with a chemical potential, counted from the element at 0 K, of −0.52 eV for Re, in equilibrium with solid Ti₃Re₄ (structure by analogy) and solid Ti₅Re₄ (structure by analogy). The heat would be 0.49 eV on Ti, in the growth that favours each. At saturation the heat on Re is −0.04 eV, with chemical potentials, counted from the elements at 0 K, of −0.97 eV for Al and −0.52 eV for Re, in equilibrium with solid Ti₃Re₄ (structure by analogy), solid Ti₅Re₄ (structure by analogy) and solid Ti₃Re₂Al from OQMD. That heat depends on how stable solid Ti₃Re₄, solid Ti₅Re₄ and solid Ti₃Re₂Al really are, for which only a predicted structure was used. With little or no cost even then, it may dissolve far beyond the dilute limit, or form a compound that isn't listed.", "With the Al on Re, relaxing moves the nearest atoms: 8 Ti by 0.05 Å outwards; 6 Re by 0.02 Å inwards. The Al stays on the site, and as nearest neighbours has 8 Ti at 2.74 Å and 6 Re at 3.08 Å. By the cell's stress and the host's bulk modulus, each atom of Al would swell the crystal by 2.2 Å³, or 14% of a mean atom's volume. This state has no moments, and no run started with one on the solute.", "On Ti the Al would change the volume by −0.9 Å³, and has 8 Re at 2.69 Å and 6 Ti at 3.08 Å.", "Its binding energy with a vacancy of Re at 3.10 Å is 0.10 eV, so they attract. There the Al, which is on Re, moves 0.07 Å away from the empty site. With other neighbours it is 0.39 eV for Ti at 2.69 Å. Each is counted from the solute and the vacancy in cells of their own, with every cell corrected for its strain. A lone vacancy takes 2.20 eV on Re and 4.82 eV on Ti, in the growth for which the heat of solution is given. A kind that takes over 0.3 eV more than the cheapest is rare, and its binding doesn't count.", "No site between the atoms was calculated. Each cell was relaxed again after the Al, or a lone vacancy's neighbour, had been pushed 0.3 Å off its place, so that no symmetry could hold it. That gained no more than 0.02 eV. A lower form may still have been missed. Zero-point motion and the entropy of vibrations are left out.", "The remaining notes are on the crystal's structure and ground state.", "The crystal lies 49 meV per atom above another structure of this formula, one built by analogy with a form of TiMo, in space group Imma."]}, "run_times": {"this_property": ["Choice of a supercell: 2 s on 16 vCPUs (AMD EPYC).", "r²SCAN single point, 4 runs: from 4 s (2 atoms, 6,912 k-points) to 50 s (53 atoms, 3×3×3 k-mesh, spin-polarised) on 4 vCPUs, summing to 66 s.", "r²SCAN single point, 11 runs: from 20 s (54 atoms, 3×3×3 k-mesh, spin-polarised) to 3.1 min (53 atoms, 256 k-points) on 16 vCPUs (Intel Xeon), summing to 14 min.", "r²SCAN relaxation in a fixed cell, 17 runs (3×3×3 k-mesh): from 14 s (54 atoms, 3 steps) to 3.2 min (54 atoms, 5 steps) on 16 vCPUs (Intel Xeon), summing to 22 min.", "r²SCAN relaxation in a fixed cell (53 atoms, 3×3×3 k-mesh, 4 steps): 38 s on 4 vCPUs (Intel Xeon 6975P-C).", "Together these used 9.9 vCPU-hours.", "Its runs, timed or not, include those on the perfect crystal, but not any shared ones behind its elements' energies and its competing phases."]}}